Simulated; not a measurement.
{"formula": "Nb2MoGa2", "space_group": "P4/mbm", "property": "orbital make-up of the electronic states", "method": {"name": "r²SCAN, with Löwdin's projections of the states", "program": "our DFT code", "known_error": "In our tests on 61 crystals, our DFT code and VASP agreed within 0.05 eV on a centre and 1 point on a share nine times in ten, but another choice of orbitals often changes a share by 10 to 60% of itself, and typically moves a centre by 0.1 eV, or by 0.3 for an early metal's d and 0.7 for a metal's p."}, "notes": ["Our DFT code projects the states on free atoms' orbitals, made orthogonal by Löwdin's method, and our own script averages over energy, so counts and shares are approximate.", "A shell's centre is the mean energy of the middle 80% of its filled states, over all its element's atoms, and its marks are the means around their 10% and 90% points. Its count includes its share of the bonds, so a formally empty shell has one too.", "Energies are from the Fermi level, and states are counted down to −17 eV. A shell may have gaps between its marks, so its centre is a mean and needn't be a level. Weight in a distant band can pull a mark far out, and the centre too.", "Densities of states are of both spins, and are converged to about 5%, except beside narrow peaks and in dips. Those at the Fermi level are averaged over about 0.1 eV, so beside a steep edge they take in its tail.", "The rest of the states lies in shells that aren't named, such as most elements' outer s, or in no orbital, as between the atoms. Most metals' empty p shells aren't projected on, so their neighbours' counts and shares take in part of that weight."], "values": {"filled_shells": {"Nb 4d": {"electrons_per_atom": 4.3, "centre_eV": -2.44, "lower_mark_eV": -5.7, "upper_mark_eV": -0.9}, "Mo 4d": {"electrons_per_atom": 5.2, "centre_eV": -2.13, "lower_mark_eV": -4.4, "upper_mark_eV": -0.8}, "Ga 4s": {"electrons_per_atom": 1.0, "centre_eV": -7.53, "lower_mark_eV": -9.4, "upper_mark_eV": -4.2}, "Ga 4p": {"electrons_per_atom": 2.3, "centre_eV": -3.24, "lower_mark_eV": -6.7, "upper_mark_eV": -1.6}}, "states_at_the_fermi_level_per_eV_per_atom": 0.32, "mean_states_per_eV_per_atom_in_ranges_from_the_fermi_level": {"−1.5 to 0 eV": 0.5, "−0.3 to 0 eV": 0.32, "0 to 0.3 eV": 0.42, "0 to 1.5 eV": 0.67}, "shares_at_the_fermi_level_percent": {"Nb 4d": 55, "Mo 4d": 34, "Ga 4p": 8, "the rest": 3}, "states_at_the_fermi_level_per_eV_per_atom_of_its_element": {"Nb 4d": 0.43, "Mo 4d": 0.54, "Ga 4s": 0.004, "Ga 4p": 0.062}}, "structure": {"cell": {"a": 6.763, "c": 3.531}, "sites": [["Nb", "4g", 0.1746, 0.6746, 0], ["Mo", "2b", 0, 0, 0.5], ["Ga", "4h", 0.372, 0.872, 0.5]], "relaxed_in": "r²SCAN", "starting_structure": "a calculated one from the Alexandria database"}, "ground_state": {"method": "r²SCAN", "program": "our DFT code", "energy_above_hull_meV_per_atom": 32, "magnetic_order": "none"}, "notes_on_the_results": {"notes": ["Within 1.5 eV of the Fermi level the density of states, per eV and atom and averaged over about 0.1 eV, is highest (1.07) at the lower end of that range. Within 1.5 eV of the Fermi level it is lowest (0.28) at −0.10 eV."]}, "run_times": {"this_property": ["Our DFT code, r²SCAN single point with density of states (10 atoms, 360 k-points, 1,900-point k-mesh for the density of states): 21 s on 16 vCPUs (AMD EPYC)."]}}